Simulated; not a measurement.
{"formula": "RhP3O9", "space_group": "Cc", "property": "elastic stiffness", "method": {"name": "r²SCAN, from the stresses under strains of about 1% with the atoms relaxed, at 0 K", "program": "dft", "known_error": "In our tests of r²SCAN on semiconductors and insulators without moments, the bulk modulus was typically 6% from the measured one (167 crystals), and the shear modulus 4%, mostly too high (57)."}, "notes": ["The constants are the independent ones, in Voigt's notation, with x along a and y in the plane of a and b.", "The first three moduli are a polycrystal's, as Hill's means of Reuss's and Voigt's bounds, and they give the sound speeds and the Debye temperature. The hydrostatic bulk modulus is a single crystal's, in the limit of zero pressure. The minimum conductivity is Cahill's estimate of what vibrations alone would carry in the same solid fully disordered, at high temperature, and isn't the crystal's.", "An elastically stable crystal can still have unstable vibrations.", "The remaining notes are on the crystal's structure and ground state.", "A real form can lie above another if it is made at high pressure or temperature. DFT can also misrank two forms, as r²SCAN puts rutile above anatase, and hcp Co above bcc.", "In our tests on compounds of Rh, Ir, Pd, Pt or Au with oxygen or a halogen, the gap in r²SCAN was typically 30 to 50% narrower than HSE06's, which may itself be too wide."], "caution": "The crystal's structure or ground state is in some doubt; see the notes after the results.", "structure": {"cell": {"a": 13.063, "b": 19.136, "c": 9.342, "beta": 127.12}, "sites": [["Rh", "4a", 0, 0.08, 0], ["Rh", "4a", 0.0024, 0.4115, 0.0044], ["Rh", "4a", 0.479, 0.2559, 0.9684], ["P", "4a", 0.1233, 0.1961, 0.3012], ["P", "4a", 0.1265, 0.1358, 0.807], ["P", "4a", 0.1443, 0.4746, 0.8383], ["P", "4a", 0.2239, 0.3541, 0.7118], ["P", "4a", 0.2501, 0.314, 0.2545], ["P", "4a", 0.266, 0.0184, 0.7743], ["P", "4a", 0.3484, 0.1379, 0.6565], ["P", "4a", 0.3523, 0.1966, 0.1569], ["P", "4a", 0.3681, 0.4679, 0.685], ["O", "4a", 0.0058, 0.2081, 0.2904], ["O", "4a", 0.0179, 0.1126, 0.8086], ["O", "4a", 0.041, 0.4691, 0.8609], ["O", "4a", 0.0919, 0.1669, 0.6368], ["O", "4a", 0.0973, 0.1672, 0.1333], ["O", "4a", 0.1284, 0.309, 0.5572], ["O", "4a", 0.135, 0.4658, 0.2282], ["O", "4a", 0.1352, 0.3365, 0.0726], ["O", "4a", 0.1504, 0.4031, 0.7589], ["O", "4a", 0.1599, 0.0202, 0.1137], ["O", "4a", 0.2097, 0.2637, 0.3504], ["O", "4a", 0.2162, 0.1448, 0.4625], ["O", "4a", 0.2197, 0.0726, 0.8532], ["O", "4a", 0.2174, 0.189, 0.9661], ["O", "4a", 0.2724, 0.4042, 0.6271], ["O", "4a", 0.2815, 0.477, 0.029], ["O", "4a", 0.3331, 0.0622, 0.7078], ["O", "4a", 0.3354, 0.2681, 0.2246], ["O", "4a", 0.3329, 0.3228, 0.8856], ["O", "4a", 0.3351, 0.3673, 0.392], ["O", "4a", 0.3517, 0.1883, 0.7812], ["O", "4a", 0.3683, 0.019, 0.4429], ["O", "4a", 0.3666, 0.1384, 0.274], ["O", "4a", 0.3999, 0.4943, 0.8583], ["O", "4a", 0.4592, 0.1414, 0.6487], ["O", "4a", 0.4594, 0.2076, 0.1436], ["O", "4a", 0.4822, 0.4492, 0.6916]], "relaxed_in": "r²SCAN", "starting_structure": "a calculated one from the Materials Project"}, "values": {"bulk_modulus_GPa": 67.5, "shear_modulus_GPa": 47.8, "young_modulus_GPa": 116, "poisson_ratio": 0.21, "elastically_stable": true, "elastic_constants_GPa": {"C11": 138, "C12": 51.0, "C13": 31.9, "C22": 126, "C23": 45.3, "C33": 98.8, "C44": 57.9, "C55": 52.8, "C66": 63.3, "C15": -21.0, "C25": 4.9, "C35": 2.3, "C46": 10.9}, "density_g_per_cm3": 3.64, "hydrostatic_bulk_modulus_GPa": 66.3, "bulk_modulus_bounds_GPa": [66.3, 68.7], "shear_modulus_bounds_GPa": [45.3, 50.4], "universal_anisotropy_index": 0.6, "bulk_over_shear_modulus": 1.41, "young_moduli_along_x_y_z_GPa": [105, 92.5, 80.7], "linear_compressibilities_along_x_y_z_per_TPa": [4.5, 3.56, 7.01], "longitudinal_sound_speed_km_per_s": 6.01, "transverse_sound_speed_km_per_s": 3.63, "mean_sound_speed_km_per_s": 4.01, "debye_temperature_K": 522, "minimum_lattice_thermal_conductivity_W_per_m_K": 1.4}, "ground_state": {"method": "r²SCAN", "program": "dft", "energy_above_hull_meV_per_atom": 8, "magnetic_order": "none"}, "notes_on_the_results": {"notes": ["The remaining notes are on the crystal's structure and ground state.", "The crystal lies 8 meV per atom above another structure of this formula, one built by analogy with a form of IrP₃O₉, in space group P-1."]}, "run_times": {"this_property": ["r²SCAN relaxation in a fixed cell for the elastic constants, 9 runs (78 atoms, 3×3×3 k-mesh): from 40 s (1 step) to 3.7 min (6 steps) on 16 vCPUs (AMD EPYC), summing to 20 min."]}}